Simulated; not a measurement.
{"formula": "La6PSe2S3", "space_group": "C2/m", "property": "plasma frequency and Fermi velocity", "method": {"name": "r²SCAN+rVV10", "program": "The DFT code and BoltzTraP2 26.3.1", "known_error": "In our tests on 28 metals, its plasma frequencies missed the measured ones by 13% in the median and were mostly too high, most of all in the magnets Fe and FeSn, at 1.7 and 2.6 times the measured."}, "notes": ["BoltzTraP2 interpolated the bands from 4483 irreducible k-points. The sums over the Fermi surface are at 300 K, without spin–orbit coupling. The plasma frequency is Drude's, unscreened. All electrons are taken to have one mean free path λ, which isn't calculated. Correlations that make electrons heavier are left out."], "values": {"plasma_frequency_eV": 3.96, "rms_fermi_velocity_1e5_m_per_s": 5.73, "resistivity_times_mean_free_path_1e-16_ohm_m2": 19.0, "lowest_plasma_frequency_eV": 3.63, "highest_plasma_frequency_eV": 4.24, "resistivity_times_mean_free_path_along_best_axis_1e-16_ohm_m2": 16.9, "resistivity_times_mean_free_path_along_worst_axis_1e-16_ohm_m2": 21.7}, "structure": {"cell": {"a": 18.384, "b": 4.219, "c": 8.442, "beta": 103.16}, "sites": [["La", "4i", 0.1623, 0, 0.5922], ["La", "4i", 0.1649, 0, 0.0733], ["La", "4i", 0.4972, 0, 0.2454], ["P", "2a", 0, 0, 0], ["Se", "4i", 0.3323, 0, 0.6645], ["S", "2c", 0, 0, 0.5], ["S", "4i", 0.3323, 0, 0.1662]], "relaxed_in": "r²SCAN+rVV10", "starting_structure": "a calculated one from the Alexandria database"}, "ground_state": {"method": "r²SCAN+rVV10", "program": "dft", "energy_above_hull_meV_per_atom": 10, "magnetic_order": "none"}, "notes_on_the_results": {"notes": ["The plasma frequency is 4.24 eV along b, 3.98 at 18° from [101] and 3.63 at 24° from [10−1], with a root mean square of 3.96. On their own k-mesh, these sums have 0.49 states per eV and atom at the Fermi level.", "The resistivity times λ is 16.9 × 10⁻¹⁶ Ω m² along b, 18.9 at 11° from [101] and 21.7 at 25° from c, with a harmonic mean of 19.0."]}, "run_times": {"this_property": ["r²SCAN+rVV10 single point with band energies, 11 runs (12 atoms, 160 k-points): from 20 s (bands at 80 k-points) to 80 s (bands at 1,453 k-points) on 16 vCPUs (AMD EPYC), summing to 8.1 min.", "BoltzTraP2, band interpolation and Boltzmann transport, 4 runs (12 atoms, 6 bands): from 3 s (80 irreducible k-points) to 10 s (1,453 irreducible k-points) on 4 vCPUs (Intel Xeon), summing to 21 s.", "BoltzTraP2, band interpolation and Boltzmann transport (12 atoms, 6 bands, 4,483 irreducible k-points): 70 s on 32 vCPUs (Intel Xeon).", "Together these used 2.8 vCPU-hours."]}}